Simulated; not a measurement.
{"material": "amorphous C₉₅H₅ at 3.254 g/cm³", "nominal_atomic_percent": {"C": 95.0, "H": 5.0}, "how_its_cells_were_made": "Learned potentials (NEPs) cooled 6 melts of about 104 atoms (starting temperature 4000 K) at 35 to 560 K/ps, at the stated density. Of several coolings of each, the amorphous one of lowest energy was annealed by the learned potential PET-MAD. The amorphous ones were 6 from NEP89. VASP, in r²SCAN+rVV10 without spin, then relaxed each glass's atoms at 0 K. Springs hindered gas molecules from forming while it was hot. The density is an input. So fast a quench leaves far more dangling bonds than a real film has, and the composition may really crystallise or unmix.", "cell": "Number 2 of 6. One cell's values scatter about the glass's.", "atoms_in_the_cell": {"C": 98, "H": 4}, "structure": {"method": "A learned potential's quench, last relaxed in r²SCAN+rVV10 by our DFT code.", "cubic_cell_side_angstrom": 8.447, "positions_angstrom": {"C": [[5.99, 2.88, 5.94], [0.23, 2.99, 0.59], [0.29, 0.7, 1.08], [2.38, 1.03, 2.54], [1.9, 0.76, 1.15], [5.89, 0.13, 0.94], [0.92, 2.08, 2.82], [1.79, 3.8, 4.46], [1.44, 7.37, 2.95], [1.27, 4.28, 5.77], [6.21, 1.44, 1.3], [4.46, 7.34, 5.63], [1.89, 6.73, 1.58], [2.17, 6.73, 5.18], [6.13, 4.12, 1.99], [5.48, 4.86, 4.55], [5.58, 5.19, 0.9], [0.49, 3.89, 7.93], [3.06, 3.13, 7.04], [8.31, 1.02, 2.51], [4.79, 1.43, 3.49], [1.05, 6.19, 7.36], [3.89, 6.49, 3.31], [4.43, 6.93, 8.22], [0.66, 5.74, 1.26], [8.04, 7.77, 4.52], [3.25, 3.49, 4.54], [3.32, 5.23, 6.67], [0.74, 1.78, 6.56], [3.88, 3.92, 3.18], [7.79, 1.73, 7.3], [2.47, 1.93, 0.43], [7.22, 0.57, 6.54], [7.31, 5.95, 3.41], [0.0, 8.07, 3.07], [1.49, 3.21, 6.84], [8.27, 1.78, 0.24], [0.61, 4.61, 2.36], [2.4, 3.21, 1.22], [4.4, 6.13, 1.11], [4.71, 6.91, 2.31], [7.29, 1.15, 5.13], [6.82, 2.91, 7.15], [3.14, 5.23, 2.88], [6.74, 1.44, 2.65], [7.7, 4.14, 7.1], [8.37, 6.36, 4.33], [5.92, 7.32, 5.34], [6.0, 8.19, 6.8], [6.99, 5.54, 7.39], [3.5, 4.33, 7.87], [0.97, 3.22, 1.81], [5.54, 5.18, 6.9], [5.93, 0.35, 3.3], [7.86, 6.63, 1.1], [6.75, 2.5, 4.75], [3.76, 3.88, 5.83], [8.22, 4.34, 5.63], [6.46, 5.94, 4.72], [3.69, 1.7, 2.62], [1.15, 7.62, 7.98], [1.14, 5.12, 8.44], [2.21, 7.85, 0.56], [6.66, 6.14, 0.27], [3.68, 0.55, 7.43], [5.38, 3.92, 3.3], [3.49, 2.97, 2.16], [1.89, 8.13, 5.73], [1.31, 6.31, 4.0], [4.41, 6.22, 6.78], [3.03, 5.62, 1.47], [8.38, 7.86, 0.39], [5.87, 2.46, 3.56], [6.01, 2.83, 1.03], [1.98, 5.65, 6.25], [5.84, 3.19, 8.21], [5.08, 4.42, 8.11], [5.25, 4.15, 5.81], [1.04, 0.06, 6.79], [7.61, 4.51, 2.96], [0.66, 1.56, 5.08], [4.6, 0.22, 6.36], [1.76, 0.57, 4.77], [7.32, 7.08, 2.41], [8.05, 6.42, 6.68], [6.65, 8.36, 4.51], [2.3, 8.43, 3.56], [0.73, 2.71, 4.14], [7.86, 3.5, 4.34], [3.46, 7.96, 8.28], [2.55, 4.58, 0.51], [7.81, 5.7, 5.43], [8.2, 7.92, 6.21], [1.7, 4.97, 3.44], [3.46, 7.18, 4.51], [5.9, 7.78, 2.24], [3.17, 1.83, 7.74], [5.82, 7.56, 8.23]], "H": [[4.58, 5.43, 4.46], [7.59, 8.15, 8.2], [5.26, 2.12, 6.1], [4.59, 0.94, 5.55]]}}, "density": {"method": "It's an input.", "g_per_cm3": 3.25}, "pressure": {"method": "The static pressure at that density, in r²SCAN+rVV10 by our DFT code.", "known_error": "It was within 1.5 GPa of VASP's in 19 films. It depends on the quench, and isn't a prediction of a deposited film's stress.", "caution": "Some of these results are doubtful; see the notes after them.", "gpa": 18.9, "notes_on_the_results": {"caution": ["At this density the quenched network is strongly compressed, so the values below aren't those of a film that is free of stress."]}}, "thermal_conductivity": {"method": "Calculated by the harmonic theory of Allen and Feldman, in r²SCAN+rVV10 without spin, by our plane-wave PAW DFT code. That relaxed the cell's atoms again at its volume, to 0.003 eV/Å, and found its force constants by perturbation theory, at 500 eV and the k-point (¼, ¼, ¼). They were interpolated to 4×4×4 wavevectors. The long-ranged forces of the Born charges are left out in this cell, where the filled and empty levels at that k-point, which may be a defect's, lie within 0.5 eV, and the levels there are smeared by 0.05 eV. A mode's diffusivity sums its couplings to the others by the heat flux, and we gave that sum's delta function a Gaussian's standard deviation of 3.2 meV, which is four spacings of the lower half of the modes. The modes have Bose–Einstein statistics, and the structure is frozen at every temperature. Anharmonicity, the long free paths of sound waves, any electrons' heat and a film's interfaces are left out.", "known_error": "It failed its check, and can read far too low. For 17 films of silicon nitride, silicon and carbon at room temperature, it gave a median 0.7 of the measured value, and 0.4 to 1.0 for eight in ten. It told them apart no better than one constant does. Hydrogenated silicon came out at a third of the measured value, and a bulk diamond-like carbon at under a tenth. Three carbon films read 0.8 to 1.5 at room temperature, and 0.4 to 0.9 at 100 K.", "cautions": ["Some of these results are doubtful; see the notes after them."], "at_300_k_w_per_m_k": 2.32, "along_x_y_and_z_at_300_k_w_per_m_k": [1.98, 2.42, 2.56], "by_temperature_w_per_m_k": {"100 K": 0.436, "150 K": 0.893, "200 K": 1.4, "250 K": 1.88, "300 K": 2.32, "400 K": 3.0, "500 K": 3.46, "600 K": 3.78}, "notes_on_the_results": {"cautions": ["In this cell, halving or doubling the Gaussian changes the value at 300 K by 17%.", "In this cell, halving or doubling the Gaussian changes the value at 100 K by 54%."]}}, "run_times": ["r²SCAN+rVV10 relaxation, perturbation theory and Allen–Feldman sums in our DFT code (102 atoms): 266 s on 16 vCPUs (AMD EPYC)."]}